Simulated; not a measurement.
{"formula": "NaBN2H6", "space_group": "P2_1/c", "property": "phonon spectrum", "method": {"name": "harmonic phonons by finite displacements in r²SCAN", "program": "The DFT code for the forces and phonopy 4.13 for the interpolation, with our own scripts for the force constants and sums", "known_error": "In our tests of r²SCAN on insulators without moments, the highest optical frequency at Γ, without any longitudinal shift, was typically 1.3% from the measured one (91 crystals) and the entropy at 298 K 1.2% (62), with nine in ten within about 6 and 4%, but one soft polar mode was 30% too low."}, "notes": ["The force constants are from frozen waves at 8 distinct wavevectors, on a superlattice that is at least 10 Å across.", "The LO–TO splitting is from Born charges and ε∞ found by perturbation theory with r²SCAN.", "The sums over the modes are given whether or not the crystal survives to each temperature, and leave out anharmonicity and thermal expansion.", "An instability between the calculated wavevectors could be missed, as could a weak one to a uniform strain.", "The Debye temperature is that of a Debye spectrum with the same mean frequency, and can lie far from the usual one, which rests on the sound waves.", "The dispersion's lines are in the reciprocal axes of the conventional cell, and run from Γ up to the wave that doubles the primitive cell. A point with * is interpolated, which is least sure for the lowest branches, and can make a real mode imaginary. At ζ = 0 the longitudinal modes have their shift for that direction. Only the lowest and the highest modes are listed, and … stands for the rest.", "Wavevectors q are in the reciprocal axes of the conventional cell.", "The remaining notes are on the crystal's structure and ground state.", "The gap in r²SCAN is typically 20 to 30% too narrow, by our tests."], "caution": "Some of these results are doubtful; see the notes after them.", "values": {"has_imaginary_modes": null, "highest_frequency_cm-1": 3490, "optical_frequencies_at_gamma_cm-1": [78, 83, 87, 104, 115, 116, 118, 125, 128, 131, 135, 138, 140, 160, 161, 166, 168, 176, 176, 176, 183, 193, 199, 206, 213, 240, 241, 247, 255, 285, 296, 296, 309, 407, 407, 411, 424, 426, 431, 436, 442, 446, 448, 450, 451, 773, 777, 801, 804, 834, 837, 867, 870, 956, 958, 960, 962, 1018, 1019, 1020, 1020, 1027, 1031, 1042, 1057, 1147, 1150, 1150, 1156, 1171, 1177, 1179, 1182, 1198, 1199, 1202, 1202, 1225, 1225, 1229, 1231, 1286, 1293, 1293, 1297, 1452, 1454, 1454, 1456, 1642, 1642, 1653, 1653, 2161, 2163, 2170, 2177, 2304, 2306, 2317, 2320, 2331, 2334, 2336, 2341, 3355, 3356, 3356, 3356, 3474, 3475, 3475, 3477, 3488, 3488, 3489, 3490], "frequencies_at_zone_boundary_cm-1": {"q = (0, 1/2, 0)": [41, 41, 73, 73, 82, 82, 99, 99, 109, 109, 123, 123, 135, 135, 144, 144, 154, 154, 165, 165, 176, 176, 191, 191, 194, 194, 224, 224, 241, 241, 252, 252, 290, 290, 305, 305, 409, 409, 416, 416, 427, 427, 441, 441, 450, 450, 452, 452, 776, 776, 801, 801, 835, 835, 870, 870, 959, 959, 961, 961, 1019, 1019, 1020, 1020, 1033, 1033, 1051, 1051, 1148, 1148, 1155, 1155, 1174, 1174, 1182, 1182, 1199, 1199, 1202, 1202, 1227, 1227, 1232, 1232, 1290, 1290, 1295, 1295, 1452, 1452, 1456, 1456, 1642, 1642, 1653, 1653, 2167, 2167, 2179, 2179, 2313, 2313, 2319, 2319, 2334, 2334, 2339, 2339, 3355, 3355, 3356, 3356, 3474, 3474, 3477, 3477, 3488, 3488, 3490, 3490], "q = (1/2, 0, 0)": [46, 46, 84, 88, 94, 101, 106, 108, 109, 111, 116, 126, 127, 133, 139, 148, 154, 160, 165, 169, 174, 183, 184, 186, 197, 198, 201, 219, 232, 237, 244, 251, 275, 293, 303, 314, 407, 410, 414, 421, 422, 430, 431, 441, 443, 447, 451, 458, 779, 787, 806, 809, 834, 836, 867, 870, 958, 959, 963, 964, 1018, 1019, 1020, 1021, 1024, 1031, 1035, 1045, 1147, 1156, 1157, 1157, 1173, 1178, 1179, 1184, 1198, 1199, 1200, 1202, 1227, 1227, 1228, 1228, 1286, 1294, 1297, 1298, 1450, 1452, 1455, 1455, 1645, 1650, 1655, 1657, 2156, 2172, 2177, 2178, 2305, 2311, 2321, 2321, 2321, 2323, 2344, 2351, 3355, 3356, 3356, 3357, 3474, 3475, 3476, 3476, 3488, 3489, 3489, 3490], "q = (0, 0, 1/2)": [47, 47, 59, 59, 90, 90, 99, 99, 116, 116, 126, 126, 131, 131, 136, 136, 154, 154, 177, 177, 181, 181, 187, 187, 201, 201, 203, 203, 242, 242, 250, 250, 290, 290, 308, 308, 407, 407, 422, 422, 430, 430, 440, 440, 449, 449, 453, 453, 777, 777, 802, 802, 836, 836, 869, 869, 957, 957, 962, 962, 1018, 1018, 1020, 1020, 1028, 1028, 1050, 1050, 1148, 1148, 1157, 1157, 1178, 1178, 1181, 1181, 1200, 1200, 1202, 1202, 1226, 1226, 1230, 1230, 1289, 1289, 1296, 1296, 1453, 1453, 1455, 1455, 1642, 1642, 1653, 1653, 2165, 2165, 2175, 2175, 2305, 2305, 2323, 2323, 2338, 2338, 2339, 2339, 3355, 3355, 3356, 3356, 3474, 3474, 3476, 3476, 3488, 3488, 3489, 3489], "q = (0, 1/2, 1/2)": [51, 51, 67, 67, 80, 80, 85, 85, 112, 112, 131, 131, 140, 140, 154, 154, 158, 158, 167, 167, 176, 176, 182, 182, 197, 197, 210, 210, 245, 245, 249, 249, 289, 289, 308, 308, 411, 411, 413, 413, 434, 434, 437, 437, 448, 448, 452, 452, 777, 777, 801, 801, 835, 835, 869, 869, 960, 960, 960, 960, 1019, 1019, 1020, 1020, 1032, 1032, 1049, 1049, 1149, 1149, 1156, 1156, 1177, 1177, 1180, 1180, 1200, 1200, 1201, 1201, 1228, 1228, 1230, 1230, 1290, 1290, 1295, 1295, 1452, 1452, 1455, 1455, 1642, 1642, 1653, 1653, 2170, 2170, 2174, 2174, 2310, 2310, 2322, 2322, 2335, 2335, 2339, 2339, 3356, 3356, 3356, 3356, 3474, 3474, 3476, 3476, 3489, 3489, 3489, 3489], "q = (1/2, 1/2, 1/2)": [63, 63, 86, 86, 90, 90, 101, 101, 114, 114, 122, 122, 134, 134, 144, 144, 155, 155, 162, 162, 175, 175, 181, 181, 206, 206, 208, 208, 239, 239, 246, 246, 293, 293, 302, 302, 417, 417, 418, 418, 421, 421, 438, 438, 445, 445, 447, 447, 783, 783, 808, 808, 834, 834, 870, 870, 957, 957, 965, 965, 1020, 1020, 1021, 1021, 1024, 1024, 1043, 1043, 1151, 1151, 1157, 1157, 1174, 1174, 1183, 1183, 1200, 1200, 1201, 1201, 1227, 1227, 1228, 1228, 1291, 1291, 1297, 1297, 1453, 1453, 1454, 1454, 1646, 1646, 1658, 1658, 2162, 2162, 2179, 2179, 2305, 2305, 2323, 2323, 2323, 2323, 2348, 2348, 3355, 3355, 3357, 3357, 3474, 3474, 3476, 3476, 3489, 3489, 3489, 3489], "q = (1/2, 0, 1/2)": [67, 67, 88, 88, 91, 91, 101, 101, 105, 105, 119, 119, 132, 132, 144, 144, 154, 154, 174, 174, 174, 174, 188, 188, 197, 197, 209, 209, 233, 233, 252, 252, 285, 285, 308, 308, 407, 407, 421, 421, 422, 422, 437, 437, 442, 442, 457, 457, 784, 784, 808, 808, 834, 834, 869, 869, 959, 959, 963, 963, 1019, 1019, 1021, 1021, 1025, 1025, 1042, 1042, 1151, 1151, 1157, 1157, 1176, 1176, 1182, 1182, 1199, 1199, 1202, 1202, 1227, 1227, 1228, 1228, 1289, 1289, 1298, 1298, 1452, 1452, 1454, 1454, 1646, 1646, 1658, 1658, 2163, 2163, 2179, 2179, 2308, 2308, 2321, 2321, 2323, 2323, 2347, 2347, 3355, 3355, 3356, 3356, 3474, 3474, 3476, 3476, 3489, 3489, 3489, 3489], "q = (1/2, 1/2, 0)": [73, 73, 80, 80, 93, 93, 106, 106, 109, 109, 116, 116, 118, 118, 149, 149, 152, 152, 168, 168, 182, 182, 187, 187, 200, 200, 211, 211, 231, 231, 247, 247, 295, 295, 300, 300, 416, 416, 418, 418, 425, 425, 436, 436, 445, 445, 447, 447, 783, 783, 807, 807, 834, 834, 870, 870, 957, 957, 965, 965, 1019, 1019, 1021, 1021, 1024, 1024, 1042, 1042, 1151, 1151, 1158, 1158, 1173, 1173, 1183, 1183, 1199, 1199, 1201, 1201, 1227, 1227, 1228, 1228, 1291, 1291, 1297, 1297, 1451, 1451, 1456, 1456, 1647, 1647, 1657, 1657, 2162, 2162, 2179, 2179, 2305, 2305, 2322, 2322, 2323, 2323, 2348, 2348, 3355, 3355, 3357, 3357, 3474, 3474, 3476, 3476, 3488, 3488, 3489, 3489]}, "dispersion_cm-1": {"(ζ, 0, 0)": {"ζ = 0": [0, 0, 0, 78, 83, 87, 104, 115, 116, 118, 128, 131, 135, 138, 140, 141, 160, "…", 3477, 3488, 3488, 3489, 3490], "ζ = 1/4*": [26, 31, 74, 75, 95, 95, 104, 109, 109, 117, 122, 124, 125, 138, 140, "…", 3476, 3489, 3489, 3489, 3489], "ζ = 1/2": [45, 46, 84, 88, 94, 101, 106, 108, 109, 111, 116, 126, 127, 133, 139, "…", 3476, 3488, 3489, 3489, 3490]}, "(0, ζ, 0)": {"ζ = 0": [0, 0, 0, 78, 87, 87, 104, 115, 116, 118, 125, 128, 134, 135, 138, 140, 160, "…", 3477, 3488, 3489, 3489, 3490], "ζ = 1/4*": [19, 39, 49, 68, 79, 92, 101, 105, 112, 119, 124, 127, 129, 136, 140, "…", 3477, 3488, 3489, 3489, 3490], "ζ = 1/2": [41, 41, 73, 73, 82, 82, 99, 99, 109, 109, 123, 123, 135, 135, 144, 144, 154, 154, 165, 165, 176, 176, 191, 191, 194, 194, 224, 224, 241, 241, "…", 3356, 3356, 3474, 3474, 3477, 3477, 3488, 3488, 3490, 3490]}, "(0, 0, ζ)": {"ζ = 0": [0, 0, 0, 78, 83, 87, 104, 115, 116, 118, 128, 131, 134, 135, 138, 140, 160, "…", 3477, 3488, 3488, 3489, 3490], "ζ = 1/4*": [24, 30, 49, 68, 87, 89, 91, 114, 115, 123, 127, 130, 130, 134, 138, 144, "…", 3477, 3488, 3488, 3489, 3490], "ζ = 1/2": [47, 47, 59, 59, 91, 91, 99, 99, 116, 116, 126, 126, 131, 131, 136, 136, 154, 154, 177, 177, 181, 181, 187, 187, 201, 201, 203, 203, 242, 242, "…", 3356, 3356, 3474, 3474, 3476, 3476, 3489, 3489, 3489, 3489]}}, "density_of_states": {"bin_width_cm-1": 200, "percent_of_modes": [21, 9, 10, 2, 8, 15, 9, 3, 3, 0, 3, 7, 0, 0, 0, 0, 3, 7]}, "mean_frequency_cm-1": 1125, "mean_frequency_by_element_cm-1": {"Na": 157, "B": 652, "N": 598, "H": 1541}, "debye_temperature_of_the_mean_frequency_K": 2159, "widest_gap_cm-1": 1004, "branch_groups": [{"branches": 32, "range_cm-1": [0, 259], "kinetic_energy_percent": {"N": 35, "Na": 32, "B": 18, "H": 15}}, {"branches": 4, "range_cm-1": [275, 314], "kinetic_energy_percent": {"Na": 36, "N": 35, "H": 26}}, {"branches": 12, "range_cm-1": [406, 458], "kinetic_energy_percent": {"H": 71, "N": 20}}, {"branches": 4, "range_cm-1": [773, 809], "kinetic_energy_percent": {"H": 48, "N": 38, "B": 14}}, {"branches": 2, "range_cm-1": [833, 837], "kinetic_energy_percent": {"H": 53, "N": 25, "B": 22}}, {"branches": 2, "range_cm-1": [867, 871], "kinetic_energy_percent": {"H": 89}}, {"branches": 4, "range_cm-1": [956, 965], "kinetic_energy_percent": {"H": 61, "N": 23, "B": 16}}, {"branches": 8, "range_cm-1": [1017, 1057], "kinetic_energy_percent": {"H": 51, "N": 34, "B": 15}}, {"branches": 4, "range_cm-1": [1147, 1162], "kinetic_energy_percent": {"H": 65, "N": 30}}, {"branches": 4, "range_cm-1": [1171, 1188], "kinetic_energy_percent": {"H": 82, "B": 17}}, {"branches": 4, "range_cm-1": [1198, 1203], "kinetic_energy_percent": {"H": 93}}, {"branches": 4, "range_cm-1": [1225, 1232], "kinetic_energy_percent": {"H": 90}}, {"branches": 4, "range_cm-1": [1286, 1299], "kinetic_energy_percent": {"H": 87, "N": 13}}, {"branches": 4, "range_cm-1": [1450, 1457], "kinetic_energy_percent": {"H": 88, "N": 11}}, {"branches": 4, "range_cm-1": [1642, 1659], "kinetic_energy_percent": {"H": 95}}, {"branches": 4, "range_cm-1": [2156, 2181], "kinetic_energy_percent": {"H": 93}}, {"branches": 8, "range_cm-1": [2304, 2351], "kinetic_energy_percent": {"H": 93}}, {"branches": 4, "range_cm-1": [3355, 3357], "kinetic_energy_percent": {"H": 95}}, {"branches": 4, "range_cm-1": [3473, 3477], "kinetic_energy_percent": {"H": 93}}, {"branches": 4, "range_cm-1": [3488, 3490], "kinetic_energy_percent": {"H": 93}}], "zero_point_energy_meV_per_atom": 209.3, "vibrational_free_energy_meV_per_atom": {"50 K": 209, "100 K": 208, "200 K": 202, "298 K": 192, "600 K": 141, "1000 K": 37}, "vibrational_entropy_J_per_K_mol_atoms": {"50 K": 1.0, "100 K": 3.4, "200 K": 7.9, "298 K": 11.5, "600 K": 20.5, "1000 K": 29.4}, "isochoric_heat_capacity_J_per_K_mol_atoms": {"50 K": 2.1, "100 K": 4.9, "200 K": 8.0, "298 K": 10.3, "600 K": 15.5, "1000 K": 19.3}, "isochoric_specific_heat_at_298_K_J_per_g_K": 1.51, "mean_on_site_force_constant_N_per_m": {"Na": 43, "B": 495, "N": 661, "H": 202}, "rms_displacement_along_one_axis_at_298_K_Å": null, "rms_displacement_along_one_axis_at_0_K_Å": null, "rms_displacement_by_axis_at_298_K_Å": null}, "structure": {"cell": {"a": 5.032, "b": 7.804, "c": 10.152, "beta": 116.59}, "sites": [["Na", "4e", 0.1423, 0.0921, 0.3278], ["B", "4e", 0.1556, 0.737, 0.9589], ["N", "4e", 0.0693, 0.6936, 0.5756], ["N", "4e", 0.3103, 0.6005, 0.692], ["H", "4e", 0.0652, 0.1775, 0.6453], ["H", "4e", 0.0989, 0.1074, 0.9686], ["H", "4e", 0.2671, 0.6498, 0.4117], ["H", "4e", 0.3427, 0.6228, 0.0126], ["H", "4e", 0.4298, 0.6872, 0.7713], ["H", "4e", 0.452, 0.5575, 0.652]], "relaxed_in": "r²SCAN", "starting_structure": "a measured one from the Crystallography Open Database"}, "ground_state": {"method": "r²SCAN", "program": "dft", "energy_above_hull_meV_per_atom": 218, "magnetic_order": "none"}, "notes_on_the_results": {"notes": ["The optical frequencies at Γ are without the shift of the longitudinal modes, which takes none above the highest.", "The zone's boundary is listed only where a wave doubles the cell. The softest mode there has 39% of its kinetic energy on Na, 38% on N and 13% on B. H moves furthest.", "A mode at Γ or on the zone's boundary is too soft, beside the calculation's noise, to be sure of its frequency or that it's real, so the displacements are unsettled and may be far off, and the sums at 50 to 200 K are less sure than the rest."]}, "run_times": {"this_property": ["r²SCAN single point (40 atoms, 32 k-points): 20 s on 4 vCPUs (AMD EPYC).", "r²SCAN single point, 271 runs: from 6 s (40 atoms, 32 k-points) to 22 s (80 atoms, 16 k-points) on 16 vCPUs, summing to 60 min.", "r²SCAN DFPT permittivity and Born charges with their ground state (40 atoms, 36 k-points, further k-points of its own for the field's response): 16 s on 16 vCPUs (AMD EPYC).", "phonopy, phonon spectrum and thermal properties from given force constants (40 atoms): 15 s on 4 vCPUs (AMD EPYC).", "phonopy, phonon density of states from given force constants (40 atoms): 6 s on 4 vCPUs (AMD EPYC).", "phonopy, phonon dispersion from given force constants (40 atoms): 3 s on 4 vCPUs (AMD EPYC).", "Together these used 16 vCPU-hours."]}}